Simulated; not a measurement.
{"formula": "Er5CoSb2", "space_group": "Pnma", "property": "orbital make-up of the electronic states", "method": {"name": "r²SCAN+rVV10, with Löwdin's projections of the states", "program": "our DFT code", "known_error": "In our tests on 61 crystals, our DFT code and VASP agreed within 0.05 eV on a centre and 1 point on a share nine times in ten, but another choice of orbitals often changes a share by 10 to 60% of itself, and typically moves a centre by 0.1 eV, or by 0.3 for an early metal's d and 0.7 for a metal's p."}, "notes": ["Our DFT code projects the states on free atoms' orbitals, made orthogonal by Löwdin's method, and our own script averages over energy, so counts and shares are approximate.", "A shell's centre is the mean energy of the middle 80% of its filled states, over all its element's atoms, and its marks are the means around their 10% and 90% points. Its count includes its share of the bonds, so a formally empty shell has one too.", "Energies are from the Fermi level, and states are counted down to −12 eV, or −17 for Er 5d, Sb 5s and Sb 5p. A shell may have gaps between its marks, so its centre is a mean and needn't be a level. Weight in a distant band can pull a mark far out, and the centre too.", "Densities of states are of both spins, and are converged to about 5%, except beside narrow peaks and in dips. Those at the Fermi level are averaged over about 0.1 eV, so beside a steep edge they take in its tail.", "The rest of the states lies in shells that aren't named, such as most elements' outer s, or in no orbital, as between the atoms. Most metals' empty p shells aren't projected on, so their neighbours' counts and shares take in part of that weight.", "The d shell of Er is wide enough to take in part of the neighbours' states, so its weight in the filled states and at the Fermi level can be too high.", "These states are calculated without spin–orbit coupling, which would split Sb 5p.", "The remaining notes are on the crystal's structure and ground state.", "Er is calculated as trivalent, with its 4f electrons held in the core, so their moment and levels are left out. Its PAW file is pslibrary's, regenerated with an added f projector that was set by agreement with VASP."], "caution": "The crystal's structure or ground state is in some doubt; see the notes after the results.", "structure": {"cell": {"a": 11.968, "b": 8.624, "c": 7.75}, "sites": [["Er", "4c", 0.002, 0.25, 0.0495], ["Er", "4c", 0.1924, 0.25, 0.6244], ["Er", "4c", 0.2966, 0.25, 0.1564], ["Er", "8d", 0.0653, 0.5359, 0.3234], ["Co", "4c", 0.0097, 0.25, 0.4342], ["Sb", "8d", 0.1726, 0.0079, 0.932]], "relaxed_in": "r²SCAN+rVV10", "starting_structure": "a calculated one from the Materials Project"}, "values": {"filled_shells": {"Er 5d": {"electrons_per_atom": 2.2, "centre_eV": -1.99, "lower_mark_eV": -5.6, "upper_mark_eV": -0.3}, "Co 3d": {"electrons_per_atom": 7.9, "centre_eV": -1.68, "lower_mark_eV": -2.1, "upper_mark_eV": -1.1}, "Sb 5s": {"electrons_per_atom": 1.5, "centre_eV": -10.0, "lower_mark_eV": -10.5, "upper_mark_eV": -8.6}, "Sb 5p": {"electrons_per_atom": 3.8, "centre_eV": -3.22, "lower_mark_eV": -4.7, "upper_mark_eV": -1.7}}, "states_at_the_fermi_level_per_eV_per_atom": 0.57, "mean_states_per_eV_per_atom_in_ranges_from_the_fermi_level": {"−1.5 to 0 eV": 0.67, "−0.3 to 0 eV": 0.67, "0 to 0.3 eV": 0.48, "0 to 1.5 eV": 0.79}, "shares_at_the_fermi_level_percent": {"Er 5d": 73, "Co 3d": 7, "Sb 5p": 4, "the rest": 16}, "states_at_the_fermi_level_per_eV_per_atom_of_its_element": {"Er 5d": 0.66, "Co 3d": 0.33, "Sb 5s": 0.007, "Sb 5p": 0.095}}, "ground_state": {"method": "r²SCAN+rVV10", "program": "our DFT code", "energy_above_hull_meV_per_atom": 0, "magnetic_order_without_4f_moments": "ferromagnetic", "kind_of_order_is_decided_in_this_method": false}, "notes_on_the_results": {"notes": ["Within 1.5 eV of the Fermi level the density of states, per eV and atom and averaged over about 0.1 eV, is highest (1.35) at the lower end of that range. Within 1.5 eV of the Fermi level it is lowest (0.45) at −0.90 eV.", "The remaining notes are on the crystal's structure and ground state.", "The magnetic order is undecided, since the lowest states are too close to rank with confidence. DFT often gives a metal weak moments, outside its 4f shells, that the real one lacks, so this one's may not be real. In the real crystal, ordered 4f spins can induce such weak moments, and set their order."]}, "run_times": {"this_property": ["Our DFT code, r²SCAN+rVV10 single point with density of states, 2 runs (32 atoms, 60 k-points, 432-point k-mesh for the density of states, spin-polarised): 9.7 to 11 min each on 16 vCPUs (AMD EPYC).", "Our DFT code, r²SCAN+rVV10 single point with density of states (32 atoms, 245 k-points, 432-point k-mesh for the density of states, spin-polarised): 29 min on 32 vCPUs (AMD EPYC).", "Together these used 21 vCPU-hours."]}}